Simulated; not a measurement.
{"formula": "CsNa8B21O36", "space_group": "I-4", "property": "point defect", "of": {"defect": "Ba on Cs's site"}, "method": {"name": "r²SCAN supercell at one k-point, searched from several starting structures in PBEsol, relaxed in VASP, given its energies by single points in our DFT code, corrected for its size, and set against HSE06's band edges", "program": "VASP 6.6.1 for the supercells' structures, with our DFT code for their energies, our DFT code for the band edges and the permittivity, and pydefect 0.10.1 for the correction", "known_error": "Twenty donors' levels were 0.15 eV from measured ones on average, but the seven deeper than 0.1 eV were 0.4 off and the worst 1.4; formation energies were 0.5 eV off for Schottky and Frenkel pairs, nearly all in halides, and a like calculation of neutral oxygen vacancies was 0.8 eV off. All those tests but the oxygen vacancies' had VASP's energies for the supercells, and not our DFT code's. The cells weren't relaxed again in our DFT code, which would usually change the energies only slightly. A capture's relaxation and emission peak are more sensitive to that."}, "notes": ["Charges from +1 to −1 were calculated, in a supercell of 132 atoms whose images lie 11.1 Å apart. There, at one mean-value k-point, away from Γ, VASP relaxed twelve defect structures with PBEsol, and then, with r²SCAN, the best at each charge that the defect held. A relaxation stops, often at its first step in the second functional, once it is predicted to gain under 4 meV more in the first or 8 meV in the second, and that gain is counted. One that runs out of steps may have up to 50 meV left. The size correction (after Kumagai and Oba) uses a static permittivity of 7.7 to 8.4 by axis.", "The remaining notes are on the crystal's structure and ground state.", "The gap in r²SCAN is typically 20 to 30% too narrow, by our tests."], "caution": "Some of these results are doubtful; see the notes after them.", "values": {"host_band_gap_eV": 6.55, "stable_charges": [1, 0, -1], "transition_levels": [{"charges": "+1/0", "above_valence_band_eV": 5.36, "below_conduction_band_eV": 1.19}, {"charges": "0/-1", "above_valence_band_eV": 6.36, "below_conduction_band_eV": 0.19}], "formation_energy_with_fermi_level_at_valence_band_top_eV": {"+1": -2.73, "0": 2.63, "-1": 8.99}, "formation_energy_with_fermi_level_in_mid_gap_eV": 0.55, "growth_for_these_energies": {"favours_the_defect": "most", "chemical_potentials_from_elements_at_0_K_eV": {"Ba": -2.82, "Cs": -1.26}, "in_equilibrium_with": ["solid Na₃B₇O₁₂ from the Materials Project", "solid Na₂B₄O₇ from the Materials Project", "solid B₆O from the Materials Project", "solid NaBaB₅O₉ from the Materials Project"]}, "unpaired_electrons": {"+1": 0, "0": 1, "-1": 0}, "capture_of_a_carrier": {"charge_before": 0, "captures": "hole", "zero_phonon_line_eV": 5.36, "relaxation_energy_eV": 0.74, "mean_phonon_energy_meV": 75, "huang_rhys_factor": null, "classical_barrier_to_nonradiative_capture_eV": null, "emission_peak_if_radiative_eV": 4.62, "emission_width_at_300_K_eV": 0.59}}, "structure": {"cell": {"a": 15.045, "c": 6.599}, "sites": [["Cs", "2a", 0, 0, 0], ["Na", "8g", 0.1025, 0.3925, 0.9528], ["Na", "8g", 0.1734, 0.2119, 0.262], ["B", "2c", 0, 0.5, 0.25], ["B", "8g", 0.0177, 0.7851, 0.4811], ["B", "8g", 0.0463, 0.7374, 0.8413], ["B", "8g", 0.0878, 0.6135, 0.0722], ["B", "8g", 0.1044, 0.2131, 0.7226], ["B", "8g", 0.1182, 0.7688, 0.1728], ["O", "8g", 0.0258, 0.4225, 0.3735], ["O", "8g", 0.0414, 0.8021, 0.2892], ["O", "8g", 0.0501, 0.2436, 0.8709], ["O", "8g", 0.0559, 0.6407, 0.8878], ["O", "8g", 0.0708, 0.1952, 0.5305], ["O", "8g", 0.0722, 0.7503, 0.626], ["O", "8g", 0.1034, 0.7909, 0.9629], ["O", "8g", 0.1286, 0.6708, 0.2031], ["O", "8g", 0.193, 0.2024, 0.7541]], "relaxed_in": "r²SCAN", "starting_structure": "a calculated one from the Open Quantum Materials Database"}, "ground_state": {"method": "r²SCAN", "program": "our DFT code", "energy_above_hull_meV_per_atom": 0, "magnetic_order": "none"}, "notes_on_the_results": {"notes": ["Aligned by the mean electrostatic potential, HSE06's valence-band top lies 0.90 eV below r²SCAN's, and its conduction-band bottom 0.18 eV above r²SCAN's, whose gap is 5.48 eV with the supercell's settings. Unless it is said below, a deep level stays put while those edges move, so its depth changes by that edge's shift.", "The formation energies and levels are from single points in our DFT code with r²SCAN, at the same k-point, on the structures that VASP relaxed: the perfect cell's and the defect's at charges of +1, 0 and −1. The elements' energies are our DFT code's too, as the chemical potentials are. The structures, the spins, the orbitals that decide which states count and the relaxation that follows a capture are VASP's. So are r²SCAN's own gap and band edges above, and the energy by which the perfect crystal traps a carrier, which therefore compares only roughly with the energies here.", "At a charge of +1, it has 6 O at 2.72 to 3.44 Å and 7 B at 3.39 to 4.14 Å, where Cs had 12 O at 3.52 to 3.84 Å and 12 B at 4.01 to 4.15 Å (of which 5 B are now 4.71 to 5.06 Å away and 6 O are now 4.26 to 4.88 Å away), and lies 1.1 Å off the site. At a charge of 0, with one unpaired electron and 75% of the atoms' spin on one Ba, it has 6 O at 2.86 to 3.58 Å and 7 B at 3.42 to 4.10 Å, where Cs had 12 O at 3.52 to 3.84 Å and 12 B at 4.01 to 4.15 Å (of which 5 B are now 4.64 to 4.92 Å away and 6 O are now 4.16 to 4.73 Å away), and lies 0.9 Å off the site. At a charge of −1, it has 6 O at 2.82 to 3.78 Å and 7 B at 2.86 to 4.19 Å, where Cs had 12 O at 3.52 to 3.84 Å and 12 B at 4.01 to 4.15 Å (of which 5 B are now 4.74 to 5.07 Å away and 6 O are now 4.16 to 4.89 Å away), and lies 1.0 Å off the site.", "At a charge of 0 the defect can capture a hole from the valence-band top, which frees 5.36 eV. The atoms then move, by 3.7 amu^½ Å in mass-weighted distance, and give 0.74 eV to phonons, so the emission peaks at 4.62 eV. Of that relaxation, 0.46 eV is the correction for the cell's size, mostly for the ions' polarisation beyond it. The motion and its forces are only those within the cell. By the forces that set off that motion, the phonons' mean energy is 75 meV. That makes the band 0.56 eV wide at half its height in the cold, and 0.59 eV at 300 K. The classical barrier to capture and the Huang–Rhys factor are too sensitive to the small forces that were left on the initial structure to be given. Any error in HSE06's gap passes into these energies. Stiff modes rule the phonons' mean energy, and far softer ones the atoms' motion, so a Huang–Rhys factor made from that energy couldn't be trusted. The hole is taken from its band's edge, though by this method it first traps itself in this crystal, by 1.43 eV, which would lower the zero-phonon line by as much. In our tests in GaN, this method's emission peaks were 0.15 to 0.9 eV too low.", "O₂ is taken as no richer than at 1000 K and 1 bar, and all else is at 0 K. With the Fermi level less than 2.73 eV above the valence-band top its energy is below zero, so it would form until it had pushed the Fermi level back.", "Only the nearest neighbours are listed, so longer bonds may be left out. HSE06 often makes so wide a gap too narrow, by a few tenths of an eV or, in the widest, by over 2 eV, so levels may lie further from one edge or both than is given, and one just inside the true gap may be missed. The edges' error also passes into the formation energies of charged states, and of those with a shallow or localised carrier."]}, "run_times": {"this_property": ["Our DFT code, r²SCAN single point (66 atoms, 24 k-points): 8 s on 16 vCPUs (AMD EPYC).", "Our DFT code, HSE06 single point (66 atoms, 3×3×3 k-mesh): 4.5 min on 32 vCPUs (Intel Xeon).", "Our DFT code, r²SCAN single point with band energies (66 atoms, 24 k-points, bands at 4 k-points): 14 s on 16 vCPUs (AMD EPYC).", "Our DFT code, r²SCAN DFPT Γ-point phonons, permittivity and Born charges with their ground state (66 atoms, 24 k-points): 1.9 h on 16 vCPUs (AMD EPYC).", "pydefect, finite-size charge corrections, 12 runs: 2 to 5 s each on 4 vCPUs, summing to 35 s.", "Our DFT code, r²SCAN single point, 4 runs (132 atoms, 1 k-point): from 73 s to 3.0 min (spin-polarised) on 4 vCPUs (Intel Xeon), summing to 7.5 min.", "Its runs, timed or not, include those on the perfect crystal, and any on an element, but not those behind its hull of competing phases."]}}